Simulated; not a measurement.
{"formula": "NbNi6Zn", "space_group": "P4/mmm", "property": "magnetic ordering temperature, exchange couplings and magnons", "method": {"name": "r²SCAN linear response, with a classical Monte Carlo", "program": "The DFT code and UppASD 6.0.2"}, "notes": ["The spins are turned slightly, with all the electrons free to relax, and the energy is mapped on E = −Σ J e·e over pairs of unit vectors, so a positive J favours parallel spins.", "The Curie–Weiss temperature is much rougher than an ordering temperature, and can have the wrong sign where couplings compete.", "A coupling's neighbours are the number of such pairs that an atom of its first site has, on average.", "An element's sites are numbered as they come in the structure."], "caution": "Some of these results are doubtful; see the notes after them.", "values": {"curie_temperature_K": 50, "mean_field_temperature_K": 59, "curie_weiss_temperature_K": 59, "model_keeps_the_order": true, "magnon_bandwidth_meV": 96, "spin_wave_stiffness_meV_Å2": 410, "exchange_stiffness_pJ_per_m": 0.83, "mean_spins_with_what_they_induce_μB": {"Ni2": 0.46}, "chief_couplings": [{"pair": "Ni2–Ni2", "distance_Å": 3.61, "neighbours": 4, "J_meV": 1.95}, {"pair": "Ni2–Ni2", "distance_Å": 5.11, "neighbours": 4, "J_meV": 0.09}, {"pair": "Ni2–Ni2", "distance_Å": 7.04, "neighbours": 2, "J_meV": 0.47}, {"pair": "Ni2–Ni2", "distance_Å": 7.23, "neighbours": 4, "J_meV": 0.39}, {"pair": "Ni2–Ni2", "distance_Å": 7.91, "neighbours": 8, "J_meV": 0.3}, {"pair": "Ni2–Ni2", "distance_Å": 8.08, "neighbours": 8, "J_meV": 0.1}, {"pair": "Ni2–Ni2", "distance_Å": 10.09, "neighbours": 8, "J_meV": 0.18}]}, "structure": {"cell": {"a": 3.613, "c": 7.038}, "sites": [["Nb", "1a", 0, 0, 0], ["Ni", "1c", 0.5, 0.5, 0], ["Ni", "1d", 0.5, 0.5, 0.5], ["Ni", "4i", 0, 0.5, 0.2552], ["Zn", "1b", 0, 0, 0.5]], "relaxed_in": "r²SCAN", "starting_structure": "a calculated one from the Open Quantum Materials Database"}, "ground_state": {"method": "r²SCAN", "program": "dft", "energy_above_hull_meV_per_atom": 0, "magnetic_order": "ferromagnetic"}, "notes_on_the_results": {"notes": ["In this calculation it is a metal.", "All of one atom's couplings add up to: Ni2 +15.2 meV. The model fades them out between 12 and 24 Å, and each sum is of the faded ones, though the chief couplings are given whole.", "In the model this order is stable against every small turn, so no spiral, canting or other order lies lower.", "Moments this small change their size as they turn, which the model leaves out, so the temperatures may be wrong by a factor of two or more.", "The magnons are from linear spin-wave theory without anisotropy. The higher magnons would be broadened by the electrons' spin flips. The model holds these small moments at a fixed size, so its magnons may be far off.", "The response is on a k-mesh of 1,000 points, with a smearing of 0.1 eV.", "A metal's distant couplings converge slowly. In our test on 142 metals of up to 16 atoms, by the force theorem, a k-mesh 1.5 times as fine, with the couplings faded out by 36 Å, changed the mean-field temperature by a median 1%. It changed those stiffnesses and magnon speeds that we would give as values by a median 3%, and one in ten by over 14%, and it reversed the order's stability against small turns in 9 of the metals.", "The remaining notes are on the crystal's structure and ground state.", "DFT often gives a metal weak moments that the real one lacks, so this one's may not be real."]}, "run_times": {"this_property": ["r²SCAN single point (8 atoms, 192 k-points, spin-polarised, light settings): 10 s on 4 vCPUs (AMD EPYC).", "r²SCAN single point with exchange couplings (8 atoms, 1,000 k-points, spin-polarised): 5.3 min on 8 vCPUs (Intel Xeon).", "UppASD, classical Heisenberg Monte Carlo temperature scan with the model's ground state and spin waves (1 spin and 315 couplings per cell, supercells of some thousands of spins): 4.2 min on 2 vCPUs (AMD EPYC).", "Together these used 52 vCPU-minutes."]}}